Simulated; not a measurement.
{"formula": "Ag3VSeS3", "space_group": "R3m", "property": "second-order optical susceptibility", "method": {"name": "r²SCAN perturbation theory to third order, for the electrons at low frequency with the ions held, on the structure from r²SCAN+rVV10", "program": "The DFT code, with our own scripts for the figures over directions", "known_error": "In our tests on CdTe, ZnGeP₂, GaAs and ZnO, whose gaps in r²SCAN are under 1.5 eV, the largest entries were 1.2, 1.2, 1.35 and 3.2 times those measured with infrared light (ZnO's by Zu et al., arXiv:2304.14532), and a smaller entry was far rougher."}, "notes": ["The response has local fields but no excitons, and keeps r²SCAN's own gap, which is about 0.9 eV on its k-mesh, though a mesh can miss the band edges.", "d is half of χ⁽²⁾, in Voigt's notation with x along a and z along c. Symmetry, and Kleinman's at low frequency, gives the entries that aren't listed, and all change sign in the inverted crystal.", "A powder's d is Kurtz and Perry's root mean square over orientations, which ignores phase matching. The largest d is a size, without its sign.", "The remaining notes are on the crystal's structure and ground state.", "r²SCAN+rVV10 puts Cu's and Ag's filled d levels too high, so such a compound's gap is typically 0.6 to 1.1 eV too narrow, and can close."], "values": {"powder_d_pm_per_V": 5.3, "largest_d_with_pump_and_harmonic_polarised_alike_pm_per_V": 9.93, "light_polarised_for_that_d": "along c", "d_pm_per_V": {"d33": -9.93, "d31": -1.97, "d22": 1.92}, "refractive_indices_for_light_polarised": {"across c": 2.405, "along c": 2.348}, "miller_ratio_pm_per_V": 0.051}, "structure": {"cell": {"a": 8.577, "c": 9.94}, "sites": [["Ag", "9b", 0.1675, 0.8325, 0], ["V", "3a", 0, 0, 0.1646], ["Se", "3a", 0, 0, 0.4075], ["S", "9b", 0.1921, 0.8079, 0.7553]], "relaxed_in": "r²SCAN+rVV10", "starting_structure": "a calculated one from the Open Quantum Materials Database"}, "ground_state": {"method": "r²SCAN+rVV10", "program": "dft", "energy_above_hull_meV_per_atom": 81, "magnetic_order": "none"}, "notes_on_the_results": {"notes": ["Miller's ratio is the powder's d over the cube of the mean linear susceptibility. The run bounds its own numerical error at 0.01 pm/V in an entry of d."]}, "run_times": {"this_property": ["r²SCAN DFPT Raman tensors and χ⁽²⁾ with their ground state (8 atoms, 4×4×4 k-mesh, 5×5×5 k-mesh for the density and further k-points of its own for the field's response): 96 s on 16 vCPUs (AMD EPYC)."]}}